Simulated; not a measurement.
{"formula": "CsGaTe2", "space_group": "C2/c", "property": "spin–orbit splittings at the band edges", "method": {"name": "r²SCAN with spin–orbit coupling", "program": "dft", "known_error": "In our tests on 11 semiconductors with no atom heavier than tellurium, r²SCAN's split-off energies were typically 5% under the measured ones (in Carrier and Wei, arXiv:cond-mat/0403409), while its gaps are usually too narrow, and its spin splittings have had only one test against measurement (Sakano et al., arXiv:1205.3005)."}, "notes": ["The bands, and so the gap, were made self-consistent with spin–orbit coupling, with no atom moved.", "The crystal has an inversion, which with time reversal keeps every level twofold, so no band's spins are split.", "Coordinates of k are in the reciprocal axes of the conventional cell.", "The remaining notes are on the crystal's structure and ground state.", "The gap in r²SCAN+rVV10 is typically 20 to 30% too narrow, by our tests.", "With spin–orbit coupling a gap in r²SCAN+rVV10 is usually too narrow, so it needn't be nearer the real one than the gap without."], "caution": "The crystal's structure or ground state is in some doubt; see the notes after the results.", "values": {"r²SCAN_gap_without_the_coupling_eV": 1.84, "r²SCAN_gap_with_the_coupling_eV": 1.71, "valence_top_at": "Γ", "conduction_bottom_at": "near k = (0, 0, 0.17)", "valence_spin_splitting_meV": 0, "valence_spin_splitting_coefficient_α_eV_Å": 0, "conduction_spin_splitting_meV": 0, "conduction_spin_splitting_coefficient_α_eV_Å": 0}, "structure": {"cell": {"a": 11.857, "b": 11.857, "c": 17.959, "beta": 99.49}, "sites": [["Cs", "8f", 0.0375, 0.1872, 0.4001], ["Cs", "8f", 0.2143, 0.4374, 0.1067], ["Ga", "8f", 0.1038, 0.1887, 0.6703], ["Ga", "8f", 0.1438, 0.4365, 0.8291], ["Te", "4e", 0, 0.4259, 0.25], ["Te", "4e", 0, 0.9485, 0.25], ["Te", "8f", 0.0433, 0.313, 0.9213], ["Te", "8f", 0.2077, 0.0622, 0.5802], ["Te", "8f", 0.2388, 0.1875, 0.2503]], "relaxed_in": "r²SCAN+rVV10", "starting_structure": "a measured one from the Crystallography Open Database"}, "ground_state": {"method": "r²SCAN+rVV10", "program": "dft", "energy_above_hull_meV_per_atom": 0, "magnetic_order": "none"}, "notes_on_the_results": {"notes": ["Without the coupling, neither edge is a threefold level that lies clear of the other bands, so no split-off energy is given.", "The remaining notes are on the crystal's structure and ground state.", "Only estimates put some other structures of this formula higher, so one may still be lower. They rest partly on a stored DFT result in the DFT code's r²SCAN, shifted by a fit to the scale of the DFT code's r²SCAN+rVV10, and partly on a structure that a learned potential relaxed, and DFT didn't.", "The ground state's band edges weren't searched for again with spin–orbit coupling, so its gap with that may be too wide."]}, "run_times": {"this_property": ["r²SCAN single point (32 atoms, 9 k-points): 22 s on 4 vCPUs (AMD EPYC).", "r²SCAN single point (32 atoms, 48 k-points): 27 s on 16 vCPUs (AMD EPYC).", "r²SCAN single point with band energies, 3 runs (32 atoms, 9 k-points): from 21 s (bands at 12 k-points) to 62 s (bands at 60 k-points) on 16 vCPUs (AMD EPYC), summing to 2.0 min.", "r²SCAN+SOC single point with band energies (32 atoms, 9 k-points, with a search for the band edges over many further k-points): 50 s on 16 vCPUs (AMD EPYC).", "Together these used 54 vCPU-minutes."]}}